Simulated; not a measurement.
{"formula": "LaBiAl2O6", "space_group": "Imm2", "property": "lattice thermal conductivity", "of": {"temperature_K": 600}, "method": {"name": "the phonons' Boltzmann equation with three-phonon, four-phonon and isotope scattering, and wave-like tunnelling between branches, on forces from r²SCAN", "program": "The DFT code, phono3py 4.13 and FourPhonon 1.3, with our own scripts for the force constants", "known_error": "In our test of r²SCAN near 300 K on 7 crystals with such strongly damped phonons, it was typically a factor of 1.4 from the measured value, and mostly too low."}, "notes": ["The crystal is taken as perfectly ordered, and any mixing of its elements on one kind of site, as in a solid solution, would usually lower the conductivity, and greatly if their masses differ widely.", "The conductivity is a mean over directions, for the perfect lattice as it is at 0 K, whether or not that survives to this temperature.", "The force constants were fitted to the forces in 142 randomly displaced supercells, with Born charges found by perturbation theory with r²SCAN.", "The strongest bonds set the cubic forces' share, which says little of a loosely held atom.", "The carriers' medians are weighted by the heat that each mode carries, and that of the free path needn't be the product of the other two. These medians follow whichever modes still carry the heat, so more scattering can raise them.", "Branches are counted from the lowest at each wavevector.", "The phonons' mesh has 810 wavevectors, and a listed mode's share of the heat is that of all its equivalent wavevectors together. The modes nearest Γ also stand for the longer waves that the mesh misses, so their shares, and those of the lowest frequencies, depend on the mesh. The four-phonon rates are sampled at random, so the lifetime and share of a mode that is scattered mostly that way can be far off.", "Tunnelling between branches is in the conductivity, and is left out of the shares of the heat and of the medians.", "An element's sites are numbered in the order in which the structure lists them.", "Wavevectors q are in the reciprocal axes of the conventional cell. After ≡ comes the shortest equivalent one.", "The vibrations are calculated without spin–orbit coupling, which can shift them with such heavy atoms.", "The remaining notes are on the crystal's structure and ground state.", "With spin–orbit coupling a gap in r²SCAN is usually too narrow, so it needn't be nearer the real one than the gap without."], "caution": "Some of these results are doubtful; see the notes after them.", "structure": {"cell": {"a": 5.377, "b": 7.542, "c": 5.423}, "sites": [["La", "2a", 0, 0, 0], ["Bi", "2b", 0, 0.5, 0.0525], ["Al", "4d", 0, 0.2464, 0.4907], ["O", "2a", 0, 0, 0.4446], ["O", "2b", 0, 0.5, 0.4931], ["O", "8e", 0.2455, 0.273, 0.2273]], "relaxed_in": "r²SCAN", "starting_structure": "a calculated one, made by putting other elements into a structure from the Materials Project or the Crystallography Open Database and relaxing it with the learned potential PET-OMat"}, "values": {"conductivity_W_per_m_K": 2.6, "conductivity_by_axis_W_per_m_K": {"a": 2.8, "b": 2.6, "c": 2.6}, "isotopically_pure_conductivity_W_per_m_K": 2.6, "conductivity_in_100_nm_grains_W_per_m_K": 2.4, "conductivity_by_axis_within_one_100_nm_grain_W_per_m_K": {"a": 2.6, "b": 2.5, "c": 2.3}, "frequency_below_which_heat_is_carried_in_100_nm_grains_cm-1": {"50%": 200, "90%": 535}, "percent_of_heat_by_the_lowest_three_branches_in_100_nm_grains": 37, "lattice_thermal_diffusivity_mm2_per_s": 0.76, "isochoric_heat_capacity_MJ_per_m3_K": 3.48, "heat_carriers": {"median_free_path_nm": 0.93, "median_speed_km_per_s": 3.0, "median_lifetime_ps": 0.36, "percent_of_heat_capacity_that_carries_half_the_heat": 7.1}, "frequency_below_which_heat_is_carried_cm-1": {"50%": 156, "90%": 518}, "percent_of_heat_by_frequency_cm-1": {"0 to 100": 44, "100 to 200": 11, "200 to 300": 15, "300 to 400": 8, "400 to 500": 10, "500 to 600": 8, "over 600": 3}, "percent_of_heat_by_branch": {"1": 10, "2": 17, "3": 16, "4": 2, "5": 2, "6": 2, "7 to 30": 51}, "modes_that_carry_the_most_heat": [{"branch": 2, "at": "q = (0, 0, 1/9)", "equivalent_wavevectors": 2, "frequency_cm-1": 29, "speed_km_per_s": 4.0, "lifetime_ps": 27, "percent_of_heat": 3.9}, {"branch": 3, "at": "q = (0, 0, 1/9)", "equivalent_wavevectors": 2, "frequency_cm-1": 45, "speed_km_per_s": 6.2, "lifetime_ps": 10, "percent_of_heat": 3.5}, {"branch": 2, "at": "q = (1/9, 0, 0)", "equivalent_wavevectors": 2, "frequency_cm-1": 29, "speed_km_per_s": 4.0, "lifetime_ps": 17, "percent_of_heat": 2.6}, {"branch": 2, "at": "q = (1/9, 0, 1/9)", "equivalent_wavevectors": 4, "frequency_cm-1": 40, "speed_km_per_s": 3.6, "lifetime_ps": 12, "percent_of_heat": 2.6}, {"branch": 3, "at": "q = (0, 1/5, 1/9)", "equivalent_wavevectors": 4, "frequency_cm-1": 72, "speed_km_per_s": 5.4, "lifetime_ps": 4.5, "percent_of_heat": 2.5}, {"branch": 3, "at": "q = (0, 1/5, 0)", "equivalent_wavevectors": 2, "frequency_cm-1": 55, "speed_km_per_s": 5.8, "lifetime_ps": 4.5, "percent_of_heat": 1.9}, {"branch": 3, "at": "q = (1/9, 0, 0)", "equivalent_wavevectors": 2, "frequency_cm-1": 46, "speed_km_per_s": 6.2, "lifetime_ps": 5.4, "percent_of_heat": 1.9}, {"branch": 2, "at": "q = (0, 1/5, 0)", "equivalent_wavevectors": 2, "frequency_cm-1": 37, "speed_km_per_s": 3.7, "lifetime_ps": 9.5, "percent_of_heat": 1.7}], "heat_capacity_weighted_anharmonic_linewidth_percent_of_frequency": 7.9, "cubic_forces_at_classical_thermal_displacements_percent_of_harmonic": 18, "four_phonon_percent_of_heat_carrying_phonons_scattering": 19, "tunnelling_percent_of_conductivity": 37}, "ground_state": {"method": "r²SCAN", "program": "dft", "energy_above_hull_meV_per_atom": 34, "magnetic_order": "none"}, "notes_on_the_results": {"notes": ["The conductivity would be 18% higher without four-phonon scattering, and unchanged in the relaxation-time approximation.", "Our own correction for the longest sound waves, which phono3py's mesh samples poorly, gives 7% of the conductivity.", "The grains' walls are taken to scatter every phonon. The conductivity in grains includes 0.98 W/(m K) of tunnelling, which was calculated again with the walls' scattering added to the modes' widths. The values by axis within one grain include tunnelling.", "Tunnelling isn't calculated again for the mean values without four-phonon scattering and with one isotope of each element, but is held at 0.97 W/(m K).", "By the fitted force constants, the lowest optical mode at Γ is 49 cm⁻¹, moving the atoms mostly along a, with 66% of its kinetic energy on O (32% on O1 and 29% on O3) and 27% on Bi; and the lowest mode of the waves that double the cell, at the zone-boundary point q = (0, 0, 1) ≡ (0, 1, 0), is 42 cm⁻¹, moving the atoms mostly along a, with 89% of its kinetic energy on Bi. A mode can be low because its atoms are heavy, so these shares needn't show which atom is held most loosely.", "At 600 K its phonons are strongly damped. Heat then also shifts their frequencies, which is left out, and can change the value by a third or more.", "A separate calculation of its harmonic spectrum, by frozen waves, found no imaginary mode at its own wavevectors.", "The remaining notes are on the crystal's structure and ground state.", "The crystal's relaxation began in space group Cm with 10 atoms in the primitive cell, and ended within 0.03 Å of the higher symmetry of space group Imm2.", "Without spin–orbit coupling, a wide gap in r²SCAN of an oxide of Bi is typically within about 10% of the measured edge of absorption."]}, "run_times": {"this_property": ["Drawing of randomly displaced supercells: 2 s on 4 vCPUs (AMD EPYC).", "r²SCAN single point, 144 runs: from 9 s (30 atoms, 12 k-points) to 24 s (50 atoms, 2×2×2 k-mesh) on 4 vCPUs (AMD EPYC), summing to 40 min.", "r²SCAN single point, 2 runs (50 atoms, 16 k-points): 10 to 13 s each on 16 vCPUs (AMD EPYC).", "r²SCAN DFPT permittivity and Born charges with their ground state (10 atoms, 75 k-points, further k-points of its own for the field's response): 16 s on 16 vCPUs (AMD EPYC).", "phono3py and FourPhonon, phonon Boltzmann transport with three-phonon scattering and randomly sampled four-phonon processes, after a fit of force constants to given forces (10 atoms, 810 three-phonon q-points): 3.9 min on 16 vCPUs (AMD EPYC).", "Together these used 3.9 vCPU-hours."]}}